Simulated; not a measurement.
{"material": "amorphous La₂O₃", "defect": "Ga in place of La", "method": "These results are calculated by density functional theory, in the hybrid HSE06 unless a key names another functional. The film is modelled by 6 periodic cells, with no surface, which were chosen from 9 for a low energy and a wide gap. First the learned potential PET-MAD-S 1.6 quenched them from the melt at about 400 K/ps, with springs to keep hot anions from pairing. r²SCAN then aged each by keeping whichever of over 100 local disturbances lowered it, and r²SCAN+rVV10 relaxed it to zero stress. Plain r²SCAN then relaxed its atoms once more. Each site is a random La atom of a cell. The film only relaxes about the defect, and isn't melted or annealed with it, so an impurity that was there during growth may be bonded otherwise. Our plane-wave PAW DFT code relaxed each charge at fixed volume and spin, first in r²SCAN (500 eV) from distorted starts and from the neighbouring charges' structures, and then in HSE06 (450 eV) from the best of those, at Γ. Spin–orbit coupling and zero-point motion are left out. Charged cells have Kumagai and Oba's correction, and vertical levels that of Gake et al., both in our own code, with the film's dielectric constants from perturbation theory in r²SCAN, at Γ in one to three of its cells.", "known_error": "In our tests, mostly on vacancies, H and main-group guests in oxides and nitrides, a site's thermodynamic level in HSE06 moved by 0.05 eV in VASP at the same structures (root mean square), by 0.2 in a cell four times as large, and by 0.2 with 60% more starts, which moved a mean of six sites by 0.1. Most hardly moved, and a few by 1 eV or more. Those starts moved HSE06's vertical levels by 0.4 eV, and formation energies in both HSE06 and r²SCAN by 0.2, apart from two sites in Si₃N₄. Where we compared them, HSE06's gaps of such cells lay from about 1.5 eV under measured ones (SiO₂ and AlN) to about 1 over (Nb₂O₅), so whether a level near an edge is in a real film's gap isn't settled.", "check_against_measurements": "In HSE06, eleven vertical levels in amorphous oxides were 0.9 eV from measured absorption, photoemission and detrapping energies (root mean square), which misses our bar of 0.6, though an absorption also has the attraction that these leave out. The error in a change was 1.2 eV, against 2.1 for predicting none. HSE06's thermodynamic levels in two silicate glasses failed against redox potentials in melts: under 80% of pairs were in order, and changes were worse than predicting none. A melt compensates each charge and these cells don't, and the errors follow the defect's charge, by about 1 eV for each unit.", "definitions": "A level is the Fermi level at which two relaxed charges are equal in energy, whatever barrier lies between them. A vertical level keeps the atoms of its first charge, and has no attraction between electron and hole. Each method's edges are its own highest filled and lowest empty levels of the same cell with nothing added. They can be tail states, and they and the film's own traps can lie on the miscoordinated atoms that a fast quench leaves. U is the level at which a charge gains an electron less that at which it loses one. It is given only at sites where every carrier is on or beside the defect, and the spin on the Ga changes in both steps with no bond between anions made or broken, so its mean needn't be the difference of the mean levels. A carrier counts as spread if under about half of it lies in a sphere of 15 atoms' volume. So small a cell can't hold a shallow, hydrogen-like state. A state with no unpaired electron is spin-restricted. Each method has its own state of each charge, which is the lowest that it found, except that one with a spread carrier has to be 0.7 eV lower to count, and one with a carrier trapped elsewhere 0.5 eV. Charges that weren't tried can be lower, as the film itself can trap further carriers. A bond is any contact within 0.45 Å of the covalent radii's sum that no third atom bridges at over 80°. Formation energies have the Fermi level at the method's own valence edge, and exchange atoms with α-Ga and double hcp La. They leave out what the glass itself gained, where undoing the defect shows a gain. If the Ga held all the change, its formal valence would be the charge plus 3. An atom's spin or share is that in its Voronoi cell.", "charges_tried": ["+1", "0", "−1", "−2"], "site": "1 of 6", "place_angstrom": [2.13, 8.89, 0.52], "bonds_of_the_La_that_was_there_in_r2scan": "O at 2.31, O at 2.35, O at 2.41, O at 2.43, O at 2.79, O at 2.79, O at 3.07 Å", "the_host_cells_atoms_by_number_of_bonds_in_r2scan": {"La": {"5": 2, "6": 22, "7": 17, "8": 1}, "O": {"3": 2, "4": 44, "5": 15, "6": 2}}, "structure_before_relaxing_made_from_the_r2scan_host": {"lattice_angstrom": [[12.027, 0.23, 0.23], [0.225, 12.414, -0.317], [0.245, -0.328, 12.133]], "positions_angstrom": {"La1": [8.21, 11.82, 6.51], "La2": [6.06, 0.1, 10.28], "La3": [2.31, 11.12, 9.7], "La4": [4.23, 10.18, 3.52], "La5": [5.82, 3.58, 11.82], "La6": [10.24, 11.91, 10.28], "La7": [8.06, 4.83, 2.61], "La8": [2.68, 5.59, 10.48], "La9": [1.64, 2.22, 10.28], "La10": [10.46, 7.85, 5.32], "La11": [8.44, 8.94, 8.68], "La12": [3.69, 0.41, 1.14], "La13": [8.68, 6.9, 11.78], "La14": [6.08, 7.59, 5.55], "La15": [1.89, 1.33, 4.78], "La16": [4.69, 2.47, 7.89], "La17": [1.86, 6.72, 3.96], "La18": [10.92, 2.04, 8.06], "La19": [7.89, 3.05, 5.91], "La20": [10.48, 9.98, 0.78], "La21": [12.02, 8.44, 9.94], "La22": [5.65, 0.74, 4.33], "La23": [10.21, 0.74, 4.25], "La24": [6.44, 10.21, 0.36], "La25": [6.69, 5.4, 8.74], "La26": [4.8, 11.11, 6.89], "La27": [12.77, 10.44, 3.64], "La28": [10.15, 3.08, 11.61], "La29": [5.02, 7.0, 1.94], "La30": [11.16, 4.2, 4.68], "La31": [8.05, 9.98, 3.64], "La32": [2.45, 8.18, 7.1], "La33": [12.13, 0.87, 1.32], "La34": [2.09, 3.74, 1.67], "La35": [11.43, 6.48, 1.63], "La36": [10.75, 5.68, 8.29], "La37": [7.64, 1.15, 1.41], "La38": [1.79, 4.49, 6.97], "La39": [4.96, 8.41, 9.93], "La40": [-0.36, 10.62, 6.63], "La41": [4.68, 4.27, 4.52], "O42": [6.67, 15.31, 3.55], "O43": [10.18, 0.83, 12.66], "O44": [6.18, 3.08, 9.66], "O45": [8.02, 11.68, 11.45], "O46": [12.71, 5.19, 3.24], "O47": [3.74, 9.72, 8.36], "O48": [10.08, 10.51, 5.04], "O49": [8.19, 8.41, 5.53], "O50": [3.61, -0.27, 5.23], "O51": [4.93, 5.98, 10.16], "O52": [11.24, 11.61, 2.31], "O53": [4.13, 9.05, 5.65], "O54": [0.99, 9.72, 8.24], "O55": [7.79, 3.27, 0.75], "O56": [0.81, 8.76, 5.38], "O57": [8.37, 9.17, 1.33], "O58": [9.26, 3.05, 3.93], "O59": [9.66, 4.15, 6.99], "O60": [2.84, 3.67, 8.86], "O61": [6.36, 1.2, 6.61], "O62": [0.34, 0.31, 9.21], "O63": [3.15, 6.08, 5.79], "O64": [12.26, -0.14, 5.5], "O65": [0.18, 1.83, 3.12], "O66": [6.65, 5.93, 0.74], "O67": [6.82, 10.91, 8.23], "O68": [5.76, 1.3, 12.34], "O69": [12.46, 2.97, 6.36], "O70": [11.65, 3.73, 9.54], "O71": [9.92, 6.11, 3.69], "O72": [10.47, 8.05, 7.76], "O73": [12.19, 3.25, 0.33], "O74": [6.25, 5.93, 3.83], "O75": [5.4, -0.7, 2.39], "O76": [9.75, 11.13, 8.1], "O77": [3.37, 2.08, 2.91], "O78": [2.57, 8.07, 10.4], "O79": [2.37, 11.26, 1.96], "O80": [3.37, 2.91, 5.96], "O81": [1.17, 6.3, 8.57], "O82": [11.95, 6.03, 6.03], "O83": [6.0, 8.74, 3.21], "O84": [3.52, 5.35, 2.78], "O85": [7.18, 8.46, 10.69], "O86": [1.92, 6.2, 12.65], "O87": [3.96, 0.41, 8.9], "O88": [8.23, 12.45, 3.33], "O89": [9.57, 5.42, 0.74], "O90": [2.79, 8.46, 2.81], "O91": [9.47, 1.61, 9.86], "O92": [2.41, 12.83, 11.41], "O93": [6.44, 10.93, 5.06], "O94": [6.06, 4.38, 6.74], "O95": [6.32, 7.57, 7.95], "O96": [8.83, 6.16, 9.56], "O97": [11.71, 8.67, 2.54], "O98": [3.4, 3.55, 11.76], "O99": [4.47, 8.76, 0.38], "O100": [9.95, 9.49, 10.46], "O101": [0.57, 10.22, 11.31], "O102": [11.13, 7.52, 11.95], "O103": [4.73, -1.43, 11.38], "O104": [9.4, 1.2, 6.42], "Ga105": [2.13, 8.89, 0.52]}}, "gap_in_hse06_ev": 4.92, "gap_in_r2scan_ev": 3.86, "levels": [{"charges": "+1/0", "above_valence_edge_in_hse06_ev": 0.26, "below_conduction_edge_in_hse06_ev": 4.66, "above_valence_edge_in_r2scan_ev": 0.05, "notes_on_hse06": ["Here the spin changes on the atoms beside the Ga, and hardly on the Ga itself."]}, {"charges": "0/−1", "above_valence_edge_in_hse06_ev": 3.77, "below_conduction_edge_in_hse06_ev": 1.15, "above_valence_edge_in_r2scan_ev": 2.94}, {"charges": "−1/−2", "above_valence_edge_in_hse06_ev": 3.08, "below_conduction_edge_in_hse06_ev": 1.84, "above_valence_edge_in_r2scan_ev": 2.35}, {"charges": "0/−2", "above_valence_edge_in_hse06_ev": 3.42, "below_conduction_edge_in_hse06_ev": 1.5, "above_valence_edge_in_r2scan_ev": 2.64}], "vertical_levels": [{"from_charge": "+1", "to_charge": "0", "above_valence_edge_in_hse06_ev": 1.72, "below_conduction_edge_in_hse06_ev": 3.2}, {"from_charge": "−1", "to_charge": "0", "above_valence_edge_in_hse06_ev": 1.85, "below_conduction_edge_in_hse06_ev": 3.07}, {"from_charge": "−1", "to_charge": "−2", "above_valence_edge_in_hse06_ev": 4.43, "below_conduction_edge_in_hse06_ev": 0.49}, {"from_charge": "−2", "to_charge": "−1", "above_valence_edge_in_hse06_ev": 1.26, "below_conduction_edge_in_hse06_ev": 3.67}], "u_by_charge_in_hse06_ev": {"−1": -0.69}, "states_in_hse06": [{"charge": "+1", "unpaired_electrons": 1, "carriers": "on or beside the defect", "lowest_of_the_charges_tried_at_fermi_levels": "below 0.26 eV", "formation_energy_in_r2scan_ev": 3.76, "correction_included_in_hse06_ev": -0.04, "bonds_of_the_added_Ga": "O at 1.83, O at 1.84, O at 1.86, O at 1.92 Å", "atoms_with_most_spin": [{"atom": "O86", "spin": 0.68, "from_the_added_atom_angstrom": 1.9, "bonds": "Ga at 1.92, La at 2.51, La at 2.76 Å"}, {"atom": "O78", "spin": 0.29, "from_the_added_atom_angstrom": 1.8, "bonds": "Ga at 1.84, La at 2.66, La at 2.79, La at 2.93 Å"}], "other_minima": [{"uncorrected_energy_over_this_in_hse06_ev": -0.37, "unpaired_electrons": 1, "carriers": "some trapped elsewhere in the film"}, {"uncorrected_energy_over_this_in_hse06_ev": -0.17, "unpaired_electrons": 1, "carriers": "some trapped elsewhere in the film"}], "unpaired_electrons_tried_in_either_method": [1], "starts": {"HSE06": 4, "r²SCAN": 9}, "largest_force_ev_per_angstrom": 0.019, "relaxed_positions_of_atoms_that_moved_over_0.15_angstrom": {"La1": [8.22, 11.91, 6.64], "La3": [2.13, 11.16, 9.74], "La15": [1.92, 1.19, 4.69], "La29": [5.2, 6.95, 2.01], "La35": [11.3, 6.52, 1.72], "O44": [6.12, 3.25, 9.68], "O47": [3.62, 9.65, 8.45], "O48": [9.88, 10.69, 5.14], "O49": [8.21, 8.28, 5.39], "O51": [4.76, 6.17, 9.97], "O62": [0.55, 0.43, 9.12], "O78": [2.25, 8.21, 11.07], "O79": [2.38, 11.68, 2.41], "O81": [1.31, 6.46, 8.58], "O86": [2.08, 6.34, 12.66], "O90": [2.52, 8.63, 2.48], "O93": [6.52, 10.96, 5.19], "O97": [11.3, 8.6, 2.84], "O100": [9.84, 9.34, 10.51], "O101": [0.14, 10.63, 11.11], "Ga105": [2.67, 8.39, 0.64]}}, {"charge": "0", "unpaired_electrons": 0, "lowest_of_the_charges_tried_at_fermi_levels": "above 0.26 eV and below 3.42 eV", "formation_energy_in_r2scan_ev": 3.81, "bonds_of_the_added_Ga": "O at 1.86, O at 1.89, O at 1.89, O at 1.92 Å", "unpaired_electrons_tried_in_either_method": [0], "starts": {"HSE06": 1, "r²SCAN": 8}, "largest_force_ev_per_angstrom": 0.038, "relaxed_positions_of_atoms_that_moved_over_0.15_angstrom": {"La1": [8.22, 11.9, 6.64], "La3": [2.15, 11.01, 9.86], "La10": [10.47, 7.76, 5.18], "La15": [1.89, 1.2, 4.66], "La29": [5.18, 6.95, 1.97], "O44": [6.17, 3.26, 9.64], "O48": [9.87, 10.7, 5.14], "O49": [8.21, 8.28, 5.32], "O51": [4.74, 6.16, 9.95], "O62": [0.49, 0.39, 9.18], "O75": [5.28, -0.76, 2.46], "O77": [3.31, 2.22, 2.85], "O78": [2.32, 8.5, 10.96], "O79": [2.34, 11.74, 2.4], "O81": [1.28, 6.45, 8.61], "O87": [4.13, 0.44, 8.89], "O90": [2.46, 8.64, 2.41], "O93": [6.52, 10.95, 5.19], "O97": [11.28, 8.61, 2.84], "O99": [4.41, 8.55, 0.39], "O100": [9.86, 9.34, 10.5], "O101": [0.12, 10.64, 11.16], "Ga105": [2.55, 8.25, 0.53]}}, {"charge": "−1", "unpaired_electrons": 1, "carriers": "on or beside the defect", "formation_energy_in_r2scan_ev": 6.75, "correction_included_in_hse06_ev": 0.17, "bonds_of_the_added_Ga": "O at 1.92, O at 1.94, O at 1.96 Å", "atoms_with_most_spin": [{"atom": "Ga105", "spin": 0.49}], "unpaired_electrons_tried_in_either_method": [1], "starts": {"HSE06": 1, "r²SCAN": 13}, "largest_force_ev_per_angstrom": 0.03, "relaxed_positions_of_atoms_that_moved_over_0.15_angstrom": {"La3": [2.11, 11.11, 9.77], "La6": [10.11, 11.86, 10.36], "La10": [10.49, 7.71, 5.15], "La15": [1.92, 1.17, 4.68], "La25": [6.6, 5.52, 8.72], "La27": [12.86, 10.34, 3.46], "La39": [4.83, 8.52, 10.05], "La40": [-0.4, 10.49, 6.54], "O44": [6.15, 3.27, 9.67], "O48": [9.86, 10.72, 5.13], "O49": [8.25, 8.28, 5.26], "O50": [3.74, -0.25, 5.38], "O51": [4.71, 6.18, 9.91], "O62": [0.58, 0.45, 9.12], "O64": [12.26, -0.3, 5.43], "O71": [9.93, 5.95, 3.65], "O78": [2.36, 8.21, 10.65], "O79": [2.46, 11.68, 2.49], "O86": [2.06, 6.26, 12.74], "O87": [4.13, 0.46, 8.92], "O93": [6.54, 10.93, 5.17], "O95": [6.42, 7.66, 7.85], "O97": [11.39, 8.49, 2.89], "O99": [4.26, 8.63, 0.38], "O100": [9.84, 9.33, 10.52], "O101": [0.11, 10.69, 11.09], "Ga105": [2.34, 8.43, 0.46]}}, {"charge": "−2", "unpaired_electrons": 0, "carriers": "on or beside the defect", "lowest_of_the_charges_tried_at_fermi_levels": "above 3.42 eV", "formation_energy_in_r2scan_ev": 9.1, "correction_included_in_hse06_ev": 0.47, "bonds_of_the_added_Ga": "O at 1.95, O at 1.96, La at 3.42 Å", "other_minima": [{"uncorrected_energy_over_this_in_hse06_ev": 0.06, "unpaired_electrons": 0}], "unpaired_electrons_tried_in_either_method": [0, 2], "starts": {"HSE06": 2, "r²SCAN": 25}, "largest_force_ev_per_angstrom": 0.039, "relaxed_positions_of_atoms_that_moved_over_0.15_angstrom": {"La1": [8.28, 11.89, 6.63], "La3": [2.16, 11.11, 9.74], "La4": [4.27, 10.22, 3.66], "La6": [10.09, 11.84, 10.36], "La10": [10.48, 7.7, 5.17], "La15": [1.94, 1.17, 4.67], "La20": [10.61, 9.9, 0.78], "La26": [4.88, 11.08, 7.02], "La27": [12.94, 10.3, 3.45], "La40": [-0.36, 10.49, 6.53], "O48": [9.88, 10.69, 5.15], "O49": [8.24, 8.26, 5.35], "O50": [3.77, -0.23, 5.44], "O53": [4.25, 9.06, 5.76], "O62": [0.64, 0.43, 9.07], "O64": [12.29, -0.32, 5.42], "O71": [9.87, 5.94, 3.7], "O78": [2.47, 8.12, 10.59], "O79": [2.54, 11.71, 2.57], "O86": [1.71, 5.54, 12.55], "O87": [4.12, 0.47, 8.93], "O90": [2.88, 8.47, 3.02], "O93": [6.56, 10.95, 5.17], "O97": [11.44, 8.47, 2.94], "O99": [4.31, 8.74, 0.37], "O100": [9.84, 9.33, 10.49], "O101": [0.1, 10.68, 11.05], "Ga105": [2.37, 9.03, 0.31]}}]}